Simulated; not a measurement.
{"formula": "Hf(CN2)2", "space_group": "Pbcn", "property": "refractive index and optical absorption", "method": {"name": "r²SCAN by independent particles, moved to HSE06's gap, without excitons, local fields, phonons or spin–orbit coupling", "program": "dft", "known_error": "In our tests on 54 crystals with direct gaps over 1.2 eV, it missed the refractive index measured below the gap by 3% on average, while Abbe numbers were about a quarter too high, and absorption near the edge was often only half the measured."}, "notes": ["The onsets share the error of HSE06's gap. In our tests on 150 semiconductors to which it gave 1 to 4 eV, HSE06 missed the measured gap by 0.3 eV on average, and was up to about 1 eV too narrow in ionic ones.", "The remaining notes are on the crystal's structure and ground state.", "The gap in r²SCAN is typically 20 to 30% too narrow, by our tests."], "values": {"refractive_index_at_long_wavelengths": 2.01, "electronic_permittivity": 4.04, "refractive_index_at_589_nm": 2.1, "refractive_index_at_589_nm_by_polarisation": {"along a": 2.48, "along b": 1.98, "along c": 1.79}, "birefringence_at_long_wavelengths": 0.595, "birefringence_at_589_nm": 0.688, "abbe_number": 15, "onset_of_direct_absorption_at_1_per_μm_eV": 4.11, "onset_above_band_gap_eV": 0.25, "onset_of_direct_absorption_at_10_per_μm_eV": 4.2, "direct_absorption_at_589_nm_per_μm": 0, "efficiency_of_an_ideal_solar_cell_0.5_μm_thick_by_direct_absorption_percent": 0.0}, "structure": {"cell": {"a": 9.234, "b": 8.236, "c": 5.945}, "sites": [["Hf", "4c", 0, 0.1135, 0.25], ["C", "8d", 0.2353, 0.1449, 0.6118], ["N", "8d", 0.1208, 0.0744, 0.5607], ["N", "8d", 0.1546, 0.2872, 0.1579]], "relaxed_in": "r²SCAN", "starting_structure": "a calculated one from the Open Quantum Materials Database"}, "ground_state": {"method": "r²SCAN", "program": "dft", "energy_above_hull_meV_per_atom": 25, "magnetic_order": "none"}, "notes_on_the_results": {"notes": ["Every transition is moved up by 0.75 eV, which makes the least direct gap 3.86 eV, as in HSE06. That is also its band gap.", "The transition across r²SCAN's least direct gap, at Γ, is weak: its Kane energy 2|p|²/m is 0.03 eV, as a mean over polarisations (0.00 along a, 0.00 along b and 0.09 along c). The first transition at that point whose mean Kane energy is 1 eV or more lies 0.29 eV higher.", "Some polarisation reaches 1 per μm at 4.10 eV, and at 4.26 eV all of them do, a spread of 0.16 eV. By axis, it is first reached at 4.10 eV along a, 4.11 eV along b and 4.26 eV along c.", "Up to 11 eV, the mean ε₂, smoothed, has peaks of 7.3 at 4.8 eV, 7.2 at 5.5 eV and 2.5 at 8.3 eV."]}, "run_times": {"this_property": ["HSE06 single point with band energies (28 atoms, 18 k-points, bands at 1 k-point): 24 s on 16 vCPUs (AMD EPYC).", "r²SCAN single point with independent-particle optics, 2 runs (28 atoms, 54 k-points): 36 s (1 k-point for the optics, 67 empty bands) and 9.0 min (113 empty bands) on 4 vCPUs (AMD EPYC).", "Together these used 45 vCPU-minutes."]}}